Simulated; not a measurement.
{"formula": "KLiTe", "space_group": "P4/nmm", "property": "band gap", "method": {"name": "HSE06, without phonons or spin–orbit coupling, but for the values that name the coupling", "program": "dft", "known_error": "In our tests on 150 semiconductors to which it gave 1 to 4 eV, HSE06 missed the measured gap by 0.3 eV on average, and was up to about 1 eV too narrow in ionic ones."}, "notes": ["The change that spin–orbit coupling makes to the gap is from HSE06 made self-consistent with it.", "In our tests on 16 gaps under 4 eV, HSE06 with the coupling was 0.2 eV narrower than measured on average, and it can be 1 eV narrower in an ionic crystal."], "caution": "The crystal's structure or ground state is in some doubt; see the notes after the results.", "structure": {"origin_choice": 2, "cell": {"a": 4.806, "c": 7.647}, "sites": [["K", "2c", 0.25, 0.25, 0.3355], ["Li", "2a", 0.75, 0.25, 0], ["Te", "2c", 0.25, 0.25, 0.7999]], "relaxed_in": "r²SCAN+rVV10", "starting_structure": "a measured one from the Crystallography Open Database"}, "values": {"band_gap_eV": 3.37, "gap_type": "direct", "valence_top_at": "Γ", "conduction_bottom_at": "Γ", "least_direct_gap_eV": 3.37, "band_gap_with_spin_orbit_eV": 3.1, "least_direct_gap_with_spin_orbit_eV": 3.1}, "ground_state": {"method": "r²SCAN+rVV10", "program": "dft", "energy_above_hull_meV_per_atom": 0, "band_gap_eV": 3.11, "band_gap_with_spin_orbit_eV": 2.86, "magnetic_order": "none"}, "notes_on_the_results": {"notes": ["The remaining notes are on the crystal's structure and ground state.", "Learned potentials relaxed some other structures of this formula and put them higher, and DFT didn't calculate them, so one may still be lower."]}, "run_times": {"this_property": ["HSE06 single point with band energies (6 atoms, 32 k-points, bands at 2 k-points): 8 s on 16 vCPUs (Intel Xeon).", "HSE06 single point (6 atoms, 32 k-points): 6 s on 16 vCPUs (Intel Xeon).", "HSE06+SOC single point (6 atoms, 32 k-points): 28 s on 16 vCPUs (Intel Xeon).", "Together these used 11 vCPU-minutes."]}}